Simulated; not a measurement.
{"formula": "Pt5Al3", "space_group": "Pbam", "property": "electric field gradients and quadrupole couplings", "method": {"name": "r²SCAN", "program": "dft", "known_error": "In our tests on 74 crystals, 83 quadrupole couplings of various elements lay typically 10% from the measured ones, and within 25% four times in five, though small ones can be far off."}, "notes": ["The gradients are for atoms at rest. Vzz is the tensor's principal value of largest size. A coupling is the size of eQVzz/h, for the isotope's tabulated quadrupole moment Q (Stone, IAEA, INDC(NDS)-0833, 2021). A site's number counts its element's sites in the structure's order.", "Spin–orbit coupling is left out, which can move the gradients at and beside Pt. In our tests it moved some heavy elements' by next to nothing, and Bi's in Bi₂Se₃ by over half."], "caution": "Some of these results are doubtful; see the notes after them.", "structure": {"cell": {"a": 5.423, "b": 10.798, "c": 3.97}, "sites": [["Pt", "2a", 0, 0, 0], ["Pt", "4g", 0.0692, 0.2686, 0], ["Pt", "4h", 0.2077, 0.6073, 0.5], ["Al", "2c", 0, 0.5, 0], ["Al", "4h", 0.1834, 0.8606, 0.5]], "relaxed_in": "r²SCAN", "starting_structure": "a calculated one from the Materials Project"}, "values": {"sites": {"Pt1": {"Vzz_1e21_V_per_m2": null}, "Pt2": {"Vzz_1e21_V_per_m2": null}, "Pt3": {"Vzz_1e21_V_per_m2": null}, "Al1": {"Vzz_1e21_V_per_m2": 1.83, "asymmetry": 0.91, "Vzz_axis": "at 63° to its shortest bond (to Pt)", "isotope": "27Al", "quadrupole_coupling_size_MHz": 6.5, "highest_NQR_line_MHz": 1.75}, "Al2": {"Vzz_1e21_V_per_m2": 1.25, "asymmetry": 0.29, "Vzz_axis": "at 86° to its shortest bond (to Pt)", "isotope": "27Al", "quadrupole_coupling_size_MHz": 4.44, "highest_NQR_line_MHz": 1.31}}}, "ground_state": {"method": "r²SCAN", "program": "dft", "energy_above_hull_meV_per_atom": 0, "magnetic_order": "none"}, "notes_on_the_results": {"notes": ["In 10²¹ V/m², Vzz comes out as +18.3 (asymmetry 0.44) at Pt1, −12.9 (asymmetry 0.01) at Pt2 and +10.8 (asymmetry 0.78) at Pt3. That isn't given as a value, since it's what is left of large parts that cancel, on which our codes have disagreed.", "By Löwdin's projections, Al1's p orbital along the axis of Vzz holds 0.73 electrons, and the two across it 0.83 each on average; Al2's p orbital along the axis of Vzz holds 0.71 electrons, and the two across it 0.77 each on average. These counts move charge from anions to cations, so they compare only between sites with like neighbours, and to about 0.03 electron. So small an imbalance says little about the gradient.", "Where the asymmetry is near 1, Vzz's sign and axis say little."]}, "run_times": {"this_property": ["r²SCAN single point with electric field gradients, 2 runs (16 atoms): 9 s (800 k-points) and 12 s (378 k-points) on 16 vCPUs (AMD EPYC).", "r²SCAN single point (16 atoms, 378 k-points): 8 s on 16 vCPUs (AMD EPYC).", "Together these used 7.7 vCPU-minutes."]}}